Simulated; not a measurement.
{"formula": "In2(N2H6)F8·2H2O", "space_group": "P-1", "property": "spin–orbit splittings at the band edges", "method": {"name": "r²SCAN with spin–orbit coupling", "program": "dft", "known_error": "In our tests on 11 semiconductors with no atom heavier than tellurium, r²SCAN's split-off energies were typically 5% under the measured ones (in Carrier and Wei, arXiv:cond-mat/0403409), while its gaps are usually too narrow, and its spin splittings have had only one test against measurement (Sakano et al., arXiv:1205.3005)."}, "notes": ["The bands, and so the gap, were made self-consistent with spin–orbit coupling, with no atom moved.", "The crystal has an inversion, which with time reversal keeps every level twofold, so no band's spins are split.", "Coordinates of k are in the reciprocal axes of the conventional cell.", "The remaining notes are on the crystal's structure and ground state.", "The gap in r²SCAN+rVV10 is typically 20 to 30% too narrow, by our tests."], "values": {"r²SCAN_gap_without_the_coupling_eV": 5.84, "r²SCAN_gap_with_the_coupling_eV": 5.84, "valence_top_at": "near k = (0.18, 0.11, 0.19)", "conduction_bottom_at": "Γ", "valence_spin_splitting_meV": 0, "valence_spin_splitting_coefficient_α_eV_Å": 0, "conduction_spin_splitting_meV": 0, "conduction_spin_splitting_coefficient_α_eV_Å": 0}, "structure": {"cell": {"a": 5.725, "b": 6.148, "c": 6.743, "alpha": 70.21, "beta": 89.8, "gamma": 81.11}, "sites": [["N", "2i", 0.0632, 0.0345, 0.0732], ["H", "2i", 0.0516, 0.9427, 0.8098], ["H", "2i", 0.0989, 0.3858, 0.2901], ["H", "2i", 0.119, 0.1916, 0.9877], ["H", "2i", 0.2055, 0.9044, 0.1429], ["H", "2i", 0.2301, 0.1325, 0.4439], ["In", "2i", 0.4379, 0.5861, 0.7226], ["O", "2i", 0.2432, 0.2668, 0.3117], ["F", "2i", 0.1391, 0.4264, 0.7783], ["F", "2i", 0.2166, 0.9173, 0.6334], ["F", "2i", 0.3744, 0.6794, 0.0072], ["F", "2i", 0.3869, 0.6918, 0.3829]], "relaxed_in": "r²SCAN+rVV10", "starting_structure": "a measured one from the Crystallography Open Database"}, "ground_state": {"method": "r²SCAN+rVV10", "program": "dft", "energy_above_hull_meV_per_atom": 38, "magnetic_order": "none"}, "notes_on_the_results": {"notes": ["Without the coupling, neither edge is a threefold level that lies clear of the other bands, so no split-off energy is given."]}, "run_times": {"this_property": ["r²SCAN single point (24 atoms, 48 k-points): 11 s on 4 vCPUs (AMD EPYC).", "r²SCAN single point (24 atoms, 180 k-points): 11 s on 16 vCPUs (AMD EPYC).", "r²SCAN single point with band energies, 3 runs (24 atoms, 48 k-points): from 6 s (bands at 15 k-points) to 13 s (bands at 155 k-points) on 16 vCPUs (AMD EPYC), summing to 27 s.", "r²SCAN+SOC single point with band energies (24 atoms, 48 k-points, with a search for the band edges over many further k-points): 12 s on 16 vCPUs (AMD EPYC).", "Together these used 14 vCPU-minutes."]}}